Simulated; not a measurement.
{"material": "amorphous Zr₅₀Mo₃₈N₁₂", "nominal_atomic_percent": {"Mo": 38.0, "N": 12.0, "Zr": 50.0}, "how_its_cells_were_made": "The learned potential PET-MAD-S 1.6 cooled 6 melts of about 100 atoms (starting temperature 3500 to 3900 K) at 77 to 86 K/ps, with its pressure corrected to DFT's, to 45% of their starting temperature, and then to 300 K in a few ps. VASP, in r²SCAN at one k-point, without spin, then relaxed each glass's atoms and volume at 0 K. Springs keep nitrogen atoms from pairing while a cell is hot, so a real melt might lose that nitrogen as gas. So fast a quench leaves more disorder than a real glass has, and the composition may really crystallise or unmix.", "cell": "Number 4 of 6. One cell's values scatter about the glass's.", "atoms_in_the_cell": {"Mo": 38, "N": 12, "Zr": 50}, "structure": {"method": "A learned potential's quench, relaxed in r²SCAN by VASP.", "cubic_cell_side_angstrom": 12.213, "positions_angstrom": {"Mo": [[10.46, 10.37, 6.58], [6.72, 0.25, 2.94], [8.11, 3.42, 10.65], [4.79, 6.48, 6.84], [2.57, 10.17, 8.06], [5.78, 5.92, 3.99], [10.12, 3.76, 2.1], [9.1, 10.52, 8.78], [4.71, 11.48, 11.21], [7.7, 9.75, 6.71], [6.46, 12.07, 5.72], [5.8, 9.38, 3.81], [2.7, 7.72, 6.94], [3.92, 4.44, 4.73], [9.25, 1.19, 9.4], [7.25, 9.79, 10.41], [2.81, 2.17, 5.52], [5.16, 8.74, 11.77], [0.07, 10.54, 8.98], [8.01, 4.53, 3.61], [0.47, 7.19, 4.46], [11.8, 5.62, 7.67], [8.89, 0.24, 6.73], [1.53, 0.44, 3.7], [10.07, 2.13, 12.02], [10.29, 8.18, 9.12], [5.67, 7.53, 1.97], [4.39, 0.64, 6.84], [0.88, 7.57, 2.05], [5.15, 1.17, 1.36], [11.33, 0.52, 8.08], [1.13, 8.01, 9.24], [5.31, 4.11, 1.97], [10.78, 8.9, 4.03], [9.54, 7.45, 6.76], [0.19, 5.83, 10.11], [7.35, 7.88, 8.2], [0.89, 4.83, 3.44]], "N": [[10.29, 10.58, 2.76], [12.12, 6.52, 0.2], [11.24, 0.38, 0.45], [9.77, 5.33, 6.88], [8.89, 3.85, 0.33], [7.24, 1.54, 9.67], [1.57, 2.27, 0.53], [1.29, 9.03, 0.52], [9.21, 9.02, 5.44], [4.36, 4.2, 10.0], [4.09, 7.31, 0.63], [2.28, 11.03, 2.62]], "Zr": [[8.46, 10.67, 4.14], [0.02, 2.62, 5.04], [7.7, 5.59, 1.24], [9.13, 9.25, 1.3], [7.56, 5.18, 6.3], [9.25, 5.46, 8.98], [4.49, 8.43, 9.3], [11.17, 11.97, 4.43], [4.83, 9.68, 6.41], [10.34, 11.27, 11.11], [0.05, 10.73, 1.61], [10.61, 6.63, 2.11], [2.94, 0.49, 9.25], [0.53, 4.49, 0.75], [9.48, 0.18, 1.8], [5.68, 2.5, 4.39], [10.09, 3.07, 7.16], [8.83, 2.02, 4.41], [10.53, 5.27, 4.89], [11.33, 3.31, 9.97], [7.07, 2.32, 7.62], [3.17, 9.26, 1.71], [2.82, 2.8, 2.42], [4.14, 11.74, 3.83], [1.63, 9.83, 4.43], [6.15, 10.47, 1.29], [2.62, 3.32, 11.11], [12.17, 1.73, 1.94], [1.29, 12.05, 6.51], [0.08, 8.46, 6.84], [2.23, 7.18, 11.73], [7.47, 0.2, 11.51], [0.5, 0.93, 11.14], [1.15, 2.83, 8.0], [5.45, 2.33, 10.53], [10.16, 5.44, 11.75], [2.07, 10.26, 11.09], [2.79, 0.26, 0.9], [4.93, 5.55, 11.74], [7.45, 2.58, 1.34], [2.83, 5.62, 9.04], [4.23, 3.41, 7.71], [6.25, 11.77, 8.76], [3.22, 5.81, 2.05], [7.86, 7.41, 11.07], [8.07, 7.54, 4.11], [6.13, 5.3, 9.11], [11.61, 8.46, 11.63], [1.79, 5.14, 6.09], [3.52, 7.51, 4.35]]}}, "density": {"method": "The volume that VASP's r²SCAN gave after the learned potential's quench.", "known_error": "Against 31 measured amorphous metals it was 3% high on average, and its root-mean-square error in a change was 9%.", "g_per_cm3": 7.63}, "resistivity": {"method": "Calculated by the Kubo–Greenwood formula, in r²SCAN without spin, by our plane-wave PAW DFT code, at 500 eV on a shifted 3×3×3 mesh. The formula's delta function is broadened to a half-width of 0.1 eV at 1/e of its height. The conductivity is averaged over the axes. The structure is VASP's relaxed one, with no thermal motion, so the temperature enters only by the Fermi function. Spin–orbit coupling, localisation beyond the cell, and a real sample's impurities, voids and surfaces are left out.", "known_error": "It narrowly missed our bar on 93 measured amorphous metals with under 40% of Mn, Fe and Co. It was about 10% low on average, and the root-mean-square error of the logarithm was 26% (32% among films), against 53% for one constant. By a split made afterwards, the 71 that are based on transition metals give 21% against 28%, with 83% of clearly different pairs in the right order, where our bar is 85%. All ten that measure over 300 µΩ cm came out at 0.4 to 0.7 of that. Only one of the 93 held nitrogen, and none was a boride or phosphide of an early transition metal.", "cautions": ["Some of these results are doubtful; see the notes after them."], "at_300_k_microohm_cm": 172.0, "at_other_broadenings_microohm_cm": {"0.05 eV": 176.0, "0.2 eV": 159.0, "0.4 eV": 150.0}, "notes_on_the_results": {"cautions": ["In this cell, the program found no broadening at which the conductivity is level at 300 K.", "Among the checked alloys that were calculated at 100 to 200 µΩ cm, one constant did as well as this method (22%), so a small difference from another such alloy may not be real."]}}, "density_of_states": {"method": "Our sums over the same levels, in r²SCAN without spin, by our plane-wave PAW DFT code, each broadened by exp(−x²/s²) with s = 0.15 eV, and counting both spins.", "known_error": "It wasn't checked against measurements. A measured Sommerfeld coefficient is larger than the bare one, by the electrons' coupling to vibrations and spins.", "at_the_fermi_level_per_ev_and_atom": 0.76}, "run_times": ["r²SCAN ground state and Kubo–Greenwood sums in our DFT code (100 atoms): 285 s on 16 vCPUs (AMD EPYC)."]}